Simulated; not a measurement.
{"formula": "Ca2RhPuO6", "space_group": "P2_1/c", "property": "Bader charges", "method": {"name": "r²SCAN+U (U = 1 eV on Pu), with Bader's analysis of the density", "program": "our DFT code", "known_error": "In our tests on over 100 crystals, our DFT code's and VASP's mean charges of an element differed by 0.01 e in the median, and by about 0.3 e at most, in perchlorates, where our DFT code's match a calculation with all the electrons."}, "notes": ["A Bader charge is not an oxidation state: in a salt it's usually smaller, and in an alloy it also counts how the atoms share the space.", "Our own script averages the atoms' charges, and gives any maximum of the density on a bond between two like atoms of a non-metal or metalloid to those atoms.", "The values leave out spin–orbit coupling.", "The remaining notes are on the crystal's structure and ground state.", "r²SCAN+U can choose the wrong magnetic order, or give one to a crystal that really has none."], "caution": "The crystal's structure or ground state is in some doubt; see the notes after the results.", "structure": {"cell": {"a": 5.565, "b": 5.761, "c": 9.531, "beta": 124.03}, "sites": [["Ca", "4e", 0.2243, 0.0578, 0.7458], ["Rh", "2a", 0, 0, 0], ["Pu", "2d", 0.5, 0, 0.5], ["O", "4e", 0.1342, 0.2058, 0.4438], ["O", "4e", 0.2334, 0.7005, 0.4402], ["O", "4e", 0.3549, 0.0428, 0.2423]], "relaxed_in": "r²SCAN+U (U = 1 eV on Pu)", "starting_structure": "a calculated one from the Alexandria database"}, "values": {"mean_charges_e": {"Ca": 1.6, "Rh": 1.43, "Pu": 2.48, "O": -1.18}, "mean_basin_volumes_Å3": {"Ca": 11.7, "Rh": 11.8, "Pu": 14.6, "O": 12.8}}, "ground_state": {"method": "r²SCAN+U", "program": "our DFT code", "energy_above_hull_meV_per_atom": 53, "magnetic_order": "ferromagnetic"}, "notes_on_the_results": {"notes": ["The remaining notes are on the crystal's structure and ground state.", "The ground state's moments on plutonium are the spins alone, without the orbital moments that spin–orbit coupling brings. The real moments on plutonium, and their order, may be quite different, or they may vanish."]}, "run_times": {"this_property": ["Our DFT code, r²SCAN+U single point with Bader charges (20 atoms, 192 k-points, spin-polarised): 83 s on 16 vCPUs (Intel Xeon)."]}}